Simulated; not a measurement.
{"formula": "BaMoO4", "space_group": "I4_1/a", "property": "the elastic constants, and the bulk, shear and Young's moduli, in a hybrid", "method": {"name": "small strains in a hybrid, starting from the crystal as relaxed in PBE0", "program": "dft", "run_in": "PBE0", "as_run": ["The DFT code strained the relaxed crystal in PBE0. Its stresses are corrected for a coarse k-mesh by runs of r²SCAN."], "in_general": "The crystal is strained slightly along each independent direction, in the hybrid that relaxed it and its own magnetic order. Each cell's atoms are relaxed on a coarse k-mesh, and r²SCAN's change of stress on a fine one corrects for that, except in a magnetic or correlated insulator, or where a strain nearly closes r²SCAN's gap. The moduli are Hill's means at 0 K. The DFT code relaxes the crystal and each strained cell's atoms, and gives the stresses. Our own scripts combine them and fit the constants."}, "notes": ["The DFT code strained the relaxed crystal in PBE0. Its stresses are corrected for a coarse k-mesh by runs of r²SCAN."], "structure": {"origin_choice": 2, "cell": {"a": 5.62, "c": 12.788}, "sites": [["Ba", "4a", 0, 0.25, 0.125], ["Mo", "4b", 0, 0.25, 0.625], ["O", "16f", 0.1181, 0.0184, 0.7016]], "relaxed_in": "PBE0", "starting_structure": "a measured one from the Crystallography Open Database"}, "values": {"bulk_modulus_in_GPa": 60, "shear_modulus_in_GPa": 26, "Young's_modulus_in_GPa": 67}, "notes_on_the_results": {"notes": ["Elastic constants in GPa (atoms relaxed under strains of about 1%, x along a and y in the plane of a and b): C₁₁ = 94.7, C₁₂ = 50.5, C₁₃ = 41.9, C₃₃ = 83.6, C₄₄ = 27.8, C₆₆ = 31.4, C₁₆ = −10.2.", "A polycrystal, by Hill's mean: bulk modulus 59.9 GPa, shear modulus 25.5 GPa, Young's modulus 67.0 GPa, Poisson's ratio 0.31.", "Held at the hybrid's lattice and not its own, and with its atoms relaxed, r²SCAN gives a bulk modulus of 62.4 GPa and a shear modulus of 25.5 GPa."]}, "run_times": {"this_calculation": ["r²SCAN relaxation in a fixed cell for the elastic constants, 5 runs (12 atoms, 5×5×5 k-mesh): from 11 s (4 steps) to 37 s (6 steps) on 16 vCPUs (AMD EPYC), summing to 2.0 min.", "PBE0 relaxation in a fixed cell for the elastic constants, 4 runs (12 atoms, 16 k-points): from 83 s (3 steps) to 2.7 min (4 steps) on 16 vCPUs (AMD EPYC), summing to 8.6 min.", "r²SCAN single point for the elastic constants, 8 runs (12 atoms): from 3 s (16 k-points) to 11 s (5×5×5 k-mesh) on 4 vCPUs (AMD EPYC), summing to 50 s.", "Together these used 2.9 vCPU-hours."]}}